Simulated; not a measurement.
{"formula": "Ti2VGe2", "space_group": "P4/mbm", "property": "magnetic ground state among collinear orders", "method": {"name": "r²SCAN", "program": "dft", "known_error": "On metals of V to Ni other than oxides and halides in our tests, it told rightly whether a magnet has a net moment or is an antiferromagnet in 82 of 96, made strong magnets' net moments 14% too large on average, and gave moments to 13 of 22 that have no magnetic order. Its competing phases and elements may have used any of our builds. Put on one zero, their energies agreed within 0.13 meV per atom in nine of ten, but about one magnetic run in fifty ended in another state."}, "notes": ["The moments are spins alone, and a site's is that within a sphere whose radius is about 0.4 of its atom's shortest bond.", "Plain r²SCAN's moments in the antiferromagnetic metals that we tested were about right where the measured ones are large, but 1 to 2 μB too high where those are about 2 μB or less. Plain r²SCAN also gives moments, small or large, to many metals that have no magnetic order."], "caution": "Some of these results are doubtful; see the notes after them.", "structure": {"cell": {"a": 6.589, "c": 3.55}, "sites": [["Ti", "4g", 0.169, 0.669, 0], ["V", "2b", 0, 0, 0.5], ["Ge", "4h", 0.3652, 0.8652, 0.5]], "relaxed_in": "r²SCAN", "starting_structure": "a calculated one from the Alexandria database"}, "values": {"magnetic_order": "antiferromagnetic", "kind_of_order_is_decided_in_this_method": true, "net_moment_μB_per_formula_unit": 0.0, "site_moments_μB": {"V": [1.06, -1.06]}, "list_of_orders": [{"order": "the ground state's order (spins opposed in all of the V–V pairs at 3.54 Å, half at 4.67 Å and all at 6.60 Å)", "energy_meV_per_magnetic_atom": -12.5}, {"order": "spins opposed in none of the V–V pairs at 3.54 Å, half at 4.67 Å and half at 6.60 Å", "energy_meV_per_magnetic_atom": -11.5}, {"order": "spins opposed in all of the V–V pairs at 3.54 Å, all at 4.67 Å and none at 6.60 Å", "energy_meV_per_magnetic_atom": -10.3}, {"order": "spins opposed in half of the V–V pairs at 3.54 Å, half at 4.67 Å and all at 6.60 Å", "energy_meV_per_magnetic_atom": -9.3}, {"order": "parallel spins", "energy_meV_per_magnetic_atom": 0}]}, "ground_state": {"method": "r²SCAN", "program": "dft", "energy_above_hull_meV_per_atom": 71}, "notes_on_the_results": {"notes": ["By their coarse meshes of k-points, the list's energies can be several meV off.", "Spins are opposed in all of the V–V pairs at 3.55 Å and in half at 4.66 Å. The spins form alternating (111) layers, 2.8 Å apart.", "This is the lowest state found from ten collinear starts. The list's distances and energies, per V, are from rougher runs with fewer k-points, on the structure relaxed from parallel spins. With the two compared states relaxed and with the full k-points, this state lies 14.4 meV per V below parallel spins. The list leaves out further states, from 0.0 up."]}}